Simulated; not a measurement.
{"formula": "La2PdCu3Sn4", "space_group": "P-4m2", "property": "relaxed structure and formation energy", "method": {"name": "r²SCAN", "program": "dft", "known_error": "On alloys and other crystals with few anions or none in our tests, it missed measured formation enthalpies by 0.05 eV per atom and volumes by 1.5% on average. Its competing phases and elements may have used any of our builds. Put on one zero, their energies agreed within 0.13 meV per atom in nine of ten, but about one magnetic run in fifty ended in another state."}, "notes": ["A learned potential took the relaxation's first steps, and DFT finished it. No distortion of lower symmetry was looked for, except any that an order of spins or orbitals brings, so the crystal may be unstable against one.", "The values with spin–orbit coupling rest on a further run, with no atom moved. All the others leave it out.", "The hull is built from a list of measured and predicted phases of these elements, in the same method. Most of those were relaxed by a learned potential and then loosely by DFT, which in a few left the potential's cell as it was.", "In our tests the cohesive energies of 22 transition metals missed by 0.4 eV per atom on average, and a compound carries its elements' errors in proportion.", "The states at the Fermi level are averaged over about 0.1 eV.", "A label such as Cu1 counts that element's sites, in the structure's order.", "The formation energy is relative to double hcp La, fcc Pd (ferromagnetic in r²SCAN, unlike the real metal; the moments lower that metal by about 10 meV per Pd atom), fcc Cu and grey Sn.", "Our list of phases has no other structure of this formula, so none was compared.", "r²SCAN puts grey tin, the reference for Sn, about 0.1 eV per atom too far below white tin, the metal (against the real difference in Mehl et al., arXiv:2010.07168). So a metal's formation energy can be about 0.1 eV too high for each Sn atom, as our fit to measured intermetallics also finds, with a wide scatter. That changes its energy above the hull only where elemental Sn is a competing phase."], "values": {"formation_energy_eV_per_atom": -0.582, "energy_above_hull_meV_per_atom": 13, "cohesive_energy_eV_per_atom": 4.25, "band_gap_eV": 0.0, "states_at_fermi_level_per_eV_per_atom": 0.43, "unenhanced_sommerfeld_coefficient_mJ_per_K2_per_mol_of_atoms": 1.0, "density_g_per_cm3": 7.99, "volume_Å3_per_atom": 21.83, "magnetic_order": "none", "formation_energy_with_spin_orbit_eV_per_atom": -0.581, "band_gap_with_spin_orbit_eV": 0.0, "states_at_fermi_level_with_spin_orbit_per_eV_per_atom": 0.43, "dimensions_of_bonding": 3, "is_polar": false, "nearest_neighbours_Å": {"Cu–Sn": 2.55, "Pd–Sn": 2.64, "La–Pd": 3.42}, "neighbours": {"La": "2 Pd at 3.42 Å, 6 Cu (2 at 3.42 and 4 at 3.49 Å) and 8 Sn (4 at 3.44 and 4 at 3.55 Å) [1 more Sn at 3.90 Å]", "Pd": "4 Sn at 2.64 Å, 4 Cu at 3.22 Å and 4 La at 3.42 Å", "Cu1": "4 Sn at 2.64 Å, 4 Pd at 3.22 Å and 4 La at 3.42 Å", "Cu2": "5 Sn (1 at 2.55 and 4 at 2.66 Å) and 4 La at 3.49 Å", "Sn1 and Sn2": "4 Cu at 2.66 Å, 4 Sn at 3.22 Å and 4 La at 3.55 Å [distorted cuboctahedron]", "Sn3": "3 Cu (1 at 2.55 and 2 at 2.64 Å), 2 Pd at 2.64 Å and 4 La at 3.44 Å [1 more La at 3.90 Å]"}, "lowest_mixture_of_other_formulas": [{"formula": "LaCu2Sn2", "space_group": "P4/nmm", "share_of_atoms": 0.625, "formation_energy_eV_per_atom": -0.501, "structure_is_from": "the Materials Project"}, {"formula": "La3Pd4Sn6", "space_group": "Pnma", "share_of_atoms": 0.325, "formation_energy_eV_per_atom": -0.867, "structure_is_from": "the Materials Project"}, {"formula": "Cu", "share_of_atoms": 0.05}], "energy_above_that_mixture_meV_per_atom": 13}, "structure": {"cell": {"a": 4.55, "c": 10.54}, "sites": [["La", "2g", 0, 0.5, 0.242], ["Pd", "1a", 0, 0, 0], ["Cu", "1b", 0.5, 0.5, 0], ["Cu", "2g", 0, 0.5, 0.6301], ["Sn", "1c", 0.5, 0.5, 0.5], ["Sn", "1d", 0, 0, 0.5], ["Sn", "2g", 0, 0.5, 0.8723]], "relaxed_in": "r²SCAN", "before_relaxation": {"source": "a calculated one from the Alexandria database", "space_group": "P-4m2", "cell": {"a": 4.566, "c": 10.68}, "sites": [["La", "2g", 0, 0.5, 0.2413], ["Pd", "1a", 0, 0, 0], ["Cu", "1b", 0.5, 0.5, 0], ["Cu", "2g", 0, 0.5, 0.6316], ["Sn", "1c", 0.5, 0.5, 0.5], ["Sn", "1d", 0, 0, 0.5], ["Sn", "2g", 0, 0.5, 0.8713]]}}, "notes_on_the_results": {"notes": ["No lower state came from starting with parallel or opposed spins."]}, "run_times": {"relaxation_and_ground_state": ["The learned potential PET-MAD, first guess at the structure, which DFT may not use (10 atoms): 20 s on 4 vCPUs (AMD EPYC).", "r²SCAN single point, 9 runs: from 16 s (10 atoms, 144 k-points, light settings) to 59 s (20 atoms, 72 k-points, spin-polarised, light settings) on 4 vCPUs (AMD EPYC), summing to 4.8 min.", "r²SCAN single point, 2 runs (20 atoms, 72 k-points, spin-polarised, light settings): 24 to 28 s each on 16 vCPUs (AMD EPYC).", "r²SCAN relaxation (10 atoms, 192 k-points, 5 steps): 14 s on 16 vCPUs (AMD EPYC).", "r²SCAN single point with band energies (10 atoms, 196 k-points, bands at 121 k-points): 14 s on 16 vCPUs (AMD EPYC).", "r²SCAN single point with density of states (10 atoms, 147 k-points, 1,176-point k-mesh for the density of states): 20 s on 16 vCPUs (AMD EPYC).", "r²SCAN+SOC single point with density of states (10 atoms, 147 k-points, 1,176-point k-mesh for the density of states): 45 s on 16 vCPUs (AMD EPYC).", "Together these used 59 vCPU-minutes."]}}